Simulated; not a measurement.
{"formula": "VO2", "space_group": "P2_1/c", "property": "refractive index and optical absorption", "method": {"name": "r²SCAN+U by independent particles, moved to HSE06's gap, without excitons, local fields, phonons or spin–orbit coupling", "program": "dft", "known_error": "We have no test on magnets, and in our tests on 54 other crystals with direct gaps over 1.2 eV, it missed the refractive index measured below the gap by 3% on average."}, "notes": ["HSE06 can hold up moments and open a false gap in a compound that is really a metal, as many with one d electron or a mixed valence are.", "The onsets share the error of HSE06's gap. In our tests on seven magnetic oxides of Ti or V, HSE06's gap was 0.9 to 2.2 eV wider than the measured one.", "Coordinates of k are in the reciprocal axes of the conventional cell.", "The remaining notes are on the crystal's structure and ground state.", "r²SCAN+U can choose the wrong magnetic order, or give one to a crystal that really has none.", "A U can give moments to a compound with one d electron that really has none, as it does the metal SrVO₃, and VO₂, whose ions really pair."], "caution": "Some of these results are doubtful; see the notes after them.", "values": {"refractive_index_at_long_wavelengths": 2.71, "electronic_permittivity": 7.32, "refractive_index_at_589_nm": 3.12, "refractive_index_at_589_nm_by_polarisation": {"at 49° from c": 2.93, "at 27° from a": 3.17, "along b": 3.25}, "birefringence_at_long_wavelengths": 0.149, "birefringence_at_589_nm": 0.322, "abbe_number": null, "onset_of_direct_absorption_at_1_per_μm_eV": 2.17, "onset_above_band_gap_eV": 0.24, "onset_of_direct_absorption_at_10_per_μm_eV": 2.49, "direct_absorption_at_589_nm_per_μm": 0, "efficiency_of_an_ideal_solar_cell_0.5_μm_thick_by_direct_absorption_percent": 16.7}, "measured": ["Measured: electronic permittivity 12 (295 K, infrared micro-transmission).", "Measured: electronic permittivity 9.7.", "Measured: refractive index 2.59.", "Measured: refractive index 2.76 (at 3400 nm).", "Measured: refractive index 2.51 (at 630 nm)."], "structure": {"cell": {"a": 5.362, "b": 4.458, "c": 5.351, "beta": 111.95}, "sites": [["V", "4e", 0.2482, 0.01, 0.2363], ["O", "4e", 0.1021, 0.7019, 0.4053], ["O", "4e", 0.4018, 0.2006, 0.6085]], "relaxed_in": "r²SCAN+U (U = 1 eV on V)", "starting_structure": "a measured one from the Crystallography Open Database"}, "ground_state": {"method": "r²SCAN+U", "program": "dft", "energy_above_hull_meV_per_atom": 0, "magnetic_order": "ferromagnetic", "kind_of_order_is_decided_in_this_method": false}, "notes_on_the_results": {"notes": ["Every transition is moved up by 1.43 eV, which makes the least direct gap 2.15 eV, as in HSE06. The band gap in HSE06 is 1.93 eV, and without phonons nothing is absorbed between the two.", "The transition across r²SCAN+U's least direct gap, at a point near k = (0.06, 0.17, −0.5), is weak: its Kane energy 2|p|²/m is 0.03 eV, as a mean over polarisations. The first transition at that point whose mean Kane energy is 1 eV or more lies 2.45 eV higher.", "The polarisations' onsets lie close together: their spread, from where one reaches 1 per μm to where all do, is 0.05 eV.", "Up to 9 eV, the mean ε₂, smoothed, has peaks of 3.9 at 2.9 eV, 6.5 at 3.9 eV and 11 at 5.1 eV.", "The mean index rises by 0.2403 from 656 to 486 nm, for an Abbe number of 8.9, which doesn't count, since the crystal absorbs at or near those wavelengths.", "Sunlight (AM1.5G) offers 16.3 mA/cm² above the band gap of 1.93 eV, of which a film 500 nm thick on a mirror, with no reflection at its front, absorbs 11.2. With only the radiative loss of a perfect absorber with that gap, a film's efficiency would be 16.7%. That is as uncertain as the absorption near the edge.", "The shift exceeds the gap that it corrects, so the strength of the absorption near the edge is uncertain. Where that absorption is strong, the index is uncertain too, even at long wavelengths. In a magnet one shift for all transitions is crude, and those within an ion's own shell, which colour many such crystals, are missing.", "The remaining notes are on the crystal's structure and ground state.", "The magnetic order is undecided, since the lowest states are too close to rank with confidence.", "The gap depends on the order: in r²SCAN+U and on the same k-points, another state, with opposed spins and no net moment, has a gap that is 0.41 eV wider."]}, "run_times": {"this_property": ["HSE06 single point with band energies (12 atoms, 75 k-points, bands at 5 k-points, spin-polarised): 91 s on 16 vCPUs (AMD EPYC).", "r²SCAN+U single point with independent-particle optics, 2 runs (12 atoms, 392 k-points, spin-polarised): 19 s (1 k-point for the optics, 36 empty bands) and 5.7 min (50 empty bands) on 16 vCPUs (AMD EPYC).", "Together these used 2.0 vCPU-hours."]}}